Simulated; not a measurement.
{"material": "amorphous SiO₂/largely crystalline HfO₂ with an oxide layer of 75% P and 25% Y", "family": "dipole layers between amorphous silica and largely crystalline hafnia", "design": {"dopant": "P", "codopant": "Y", "share": 25}, "added_cations_1e14_per_cm2": {"P": 5.44, "Y": 1.81}, "method": "Learned potentials made this structure. NEP89 quenched the two films, and PET-MAD relaxed them, and then, with every mass set to 25 u, melted the middle of the stack at 5000 K, held it at 3200 K for 4.5 ps, cooled it to 1400 K in 9 ps and then to 100 K, and relaxed it. r²SCAN at 500 eV (PAW, Γ point, dipole correction) then relaxed it for up to 12 steps, towards 0.12 eV/Å. Atoms tagged 0 stayed where the potentials put them, and those tagged 2 moved as one body. The undoped stacks' and crystalline oxides' values were calculated beforehand in the DFT code, with the same PAW files. A threshold shift is the vacuum step of a blank, which is the same stack with a layer of HfO₂, less this stack's. Each film's order is measured by the strongest Bragg peak of its outermost 12 cations, which is 1 in a perfect crystal. With only that many atoms, even a glass has a sizeable peak by chance. They are mostly atoms that are held during the melt, so either film can be less ordered nearer the layer. A cell counts only if a chain of bonds to oxygen joins the silica to the hafnia. By our own rule, a bond is within 1.25 times the sum of two covalent radii, or 3.1 Å for Ag, Cd, Hg, Tl, Pb, Bi and Po. This test wasn't applied to the blank's cells, or to those of the check against measurements. In trials with P alone, no chain of bonds joined the silica to the hafnia in 3 of 16 cells. The shift of such a cell is that of two separate faces with the oxide between them, and not of a bonded gate stack.", "check_against_measurements": "This method missed its check: for six elements, differences between mean shifts were 0.32 V off, where 0.25 was allowed and predicting no change gives 0.44. That supports a large change's direction, and not its size. The other quantities are unchecked. No measured shift was compared for P. Measured with Y alone, in other stacks: −0.14 V for 0.1 nm of its oxide, and −0.22 V for 0.7 nm (Zheng et al., IEEE Transactions on Electron Devices, 2022).", "limits": "There is no silicon channel, gate metal or fixed charge, and the layer was put at the interface by hand. The potentials have no explicit long-range electrostatics. PET-MAD's energies favour large dipoles more than r²SCAN's do, so it probably exaggerates differences between layers. The slab's free faces can set its gap. The melt's height is fixed by an assumed volume for each oxide, which the added thickness mostly repeats.", "zero_of_the_shifts": "The blank only adds HfO₂ to HfO₂, which should shift nothing, yet its vacuum step lies 0.26 ± 0.05 V from that of the stack with no layer, for an unknown cause. So the zero of these shifts is unsure by about that much, and those from the blank were mostly more negative than the measured ones.", "threshold_shift_of_all_cells_V": {"mean": -0.42, "standard_error": 0.111, "cells": 114, "mean_from_the_stack_with_no_layer": -0.139}, "r2SCAN": {"vacuum_step_hafnia_less_silica_eV": -2.021, "slab_gap_eV": 3.813, "highest_filled_state_shares": {"O": 0.94, "Si": 0.0, "Hf": 0.01, "P": 0.05, "Y": 0.0}, "lowest_empty_state_shares": {"O": 0.39, "Si": 0.0, "Hf": 0.6, "P": 0.0, "Y": 0.0}, "threshold_shift_V": 0.394, "largest_force_left_eV_per_angstrom": 0.767, "dopants": {"P": {"effective_coordination_number": 3.87, "oxygen_bond_angstrom": 1.536, "share_of_its_oxygens_on_Si": 0.0, "share_of_its_oxygens_on_Hf": 0.57}, "Y": {"effective_coordination_number": 4.42, "oxygen_bond_angstrom": 2.225, "share_of_its_oxygens_on_Si": 0.3, "share_of_its_oxygens_on_Hf": 0.2}}, "strongest_Bragg_peak_of_the_outermost": {"Hf": 1.0, "Si": 0.57}, "fewest_bonds_to_cut_to_part_the_films": 4, "Si_O_Si_bridges": 47, "oxygens_on_one_Si": 2, "O_O_bonds": 0}, "structure_from_the_learned_potentials": {"cell_angstrom": [10.5, 10.5, 30.0], "elements": "O O O Si O Si Si Si O O O O O O Si O Si Si O O O O O O Si O Si O O Si Si Si O Si O O O Si Si O O O O O O O O Si O O O Si O Si O O O O O O Si O Si O Si O Si O Si O Si O O O O O O O Hf O O O O O O Hf Hf Hf O Hf O Hf O O Hf O O O O O O O O O O Hf O O Hf O O O O Hf O Hf Hf O O O O Hf O Hf O O Hf O O O Hf Hf O O Hf Hf Hf Hf O Hf Hf O O Hf P O O O O P Y O O O O P Y O P P O P O O O O O O O O", "tags": "10100011111111100111100011000101010111110011101110101110000000100111000011211211212212221111122212121121122211221111222221211221111121222221222111111111111111111111111111", "positions_angstrom": [[5.401, 7.792, 11.392], [4.009, 0.845, 5.723], [1.131, 1.898, 12.165], [4.506, 9.771, 5.838], [3.148, 3.468, 6.19], [2.521, 4.906, 6.787], [3.395, 4.911, 9.752], [9.026, 2.98, 9.262], [2.861, 6.491, 18.486], [9.952, 5.924, 10.727], [8.976, 2.246, 12.411], [9.917, 9.231, 13.104], [2.156, 5.438, 10.634], [8.666, 6.911, 12.831], [5.172, 1.403, 12.067], [4.399, 2.02, 8.083], [7.486, 9.611, 6.029], [3.913, 1.943, 9.625], [3.624, 1.501, 12.571], [2.789, 0.883, 10.161], [7.647, 9.089, 11.846], [7.993, 0.663, 5.888], [10.472, 0.589, 6.272], [8.596, 8.468, 5.615], [6.128, 9.25, 11.366], [7.388, 6.378, 10.434], [9.773, 7.464, 6.171], [3.448, 8.718, 5.127], [9.188, 4.302, 8.3], [2.318, 0.923, 11.744], [3.411, 1.947, 6.786], [8.518, 5.951, 11.525], [0.634, 7.739, 5.281], [10.422, 2.931, 11.991], [2.069, 1.305, 7.444], [1.757, 9.926, 12.005], [1.133, 7.406, 12.109], [8.448, 8.527, 13.14], [0.988, 6.516, 10.763], [7.688, 2.929, 10.193], [2.666, 6.396, 6.079], [0.243, 10.16, 8.668], [10.082, 8.83, 10.583], [3.269, 3.349, 10.023], [0.159, 4.238, 12.909], [9.349, 5.873, 6.098], [5.991, 9.748, 9.81], [0.505, 8.91, 11.972], [1.337, 7.498, 9.479], [8.902, 1.745, 8.166], [5.236, 1.708, 10.481], [9.834, 4.478, 6.812], [4.82, 5.457, 10.296], [7.664, 3.013, 11.84], [10.263, 3.049, 10.324], [1.863, 9.152, 6.967], [10.144, 7.732, 7.748], [6.03, 9.548, 5.256], [9.42, 3.087, 6.006], [0.948, 4.583, 6.961], [9.185, 1.55, 6.566], [3.348, 5.159, 8.144], [5.816, 6.718, 10.238], [7.209, 9.273, 7.592], [2.166, 7.961, 5.852], [6.329, 2.434, 12.59], [0.166, 8.567, 9.075], [7.913, 4.585, 12.175], [1.078, 0.036, 7.328], [4.611, 9.432, 7.436], [5.838, 8.989, 8.39], [5.655, 7.423, 8.779], [0.514, 6.044, 19.427], [8.457, 5.564, 16.255], [1.8, 4.27, 24.821], [3.559, 2.4, 19.243], [8.578, 0.696, 21.051], [4.239, 0.761, 24.871], [9.952, 0.663, 19.471], [6.599, 4.679, 17.792], [1.835, 2.524, 22.864], [10.116, 7.693, 17.398], [1.799, 0.77, 24.817], [7.051, 7.765, 24.822], [0.731, 0.725, 21.189], [5.676, 4.264, 23.348], [0.428, 4.267, 23.345], [8.344, 6.013, 24.445], [0.808, 4.286, 21.249], [7.449, 2.432, 20.905], [3.335, 9.696, 19.181], [2.079, 6.069, 20.72], [5.402, 6.074, 19.523], [4.241, 4.263, 24.872], [5.676, 0.762, 23.349], [9.489, 0.766, 24.873], [0.648, 9.534, 19.275], [1.837, 9.515, 22.863], [8.646, 9.491, 19.074], [9.492, 4.265, 24.871], [9.914, 1.226, 17.384], [0.694, 7.844, 21.196], [9.808, 2.518, 23.055], [6.893, 0.286, 17.174], [8.438, 7.62, 20.8], [8.343, 9.513, 24.447], [9.813, 9.518, 23.058], [4.56, 2.513, 23.058], [7.344, 9.424, 20.723], [3.246, 4.466, 20.446], [7.086, 6.016, 22.862], [9.811, 6.016, 23.052], [3.242, 7.741, 20.774], [4.832, 4.125, 19.012], [6.001, 7.776, 21.226], [10.034, 4.335, 19.534], [8.342, 2.515, 24.448], [4.561, 9.512, 23.055], [7.087, 9.51, 22.864], [7.051, 4.267, 24.818], [1.801, 7.764, 24.815], [4.548, 0.692, 19.629], [1.837, 6.012, 22.859], [9.964, 7.837, 19.447], [6.993, 7.228, 17.432], [4.561, 6.013, 23.055], [0.425, 0.769, 23.348], [5.978, 0.912, 21.118], [3.239, 0.783, 21.15], [5.999, 3.993, 20.92], [2.045, 9.547, 20.774], [2.12, 2.573, 20.74], [9.493, 7.763, 24.868], [8.517, 4.173, 20.818], [0.428, 7.764, 23.343], [5.679, 7.762, 23.348], [3.092, 6.012, 24.444], [3.091, 2.515, 24.446], [4.241, 7.762, 24.872], [7.079, 6.023, 20.696], [3.092, 9.512, 24.446], [7.085, 2.514, 22.865], [7.048, 0.764, 24.818], [4.561, 7.934, 19.188], [0.432, 8.244, 16.159], [8.444, 5.895, 18.881], [9.639, 3.714, 17.692], [3.279, 6.536, 15.98], [8.009, 1.832, 18.953], [3.39, 8.152, 16.04], [10.303, 5.084, 14.868], [0.461, 7.184, 15.088], [3.764, 4.512, 17.355], [5.763, 2.202, 18.263], [10.039, 2.884, 15.395], [7.104, 1.667, 17.684], [8.093, 9.014, 16.556], [3.667, 8.761, 14.758], [2.734, 5.636, 17.173], [9.502, 2.539, 16.731], [0.523, 2.513, 19.479], [7.592, 5.812, 17.466], [1.923, 8.535, 16.656], [5.506, 10.352, 12.343], [10.203, 9.514, 15.847], [7.85, 2.464, 16.566], [7.726, 8.738, 14.537], [1.388, 5.127, 16.775], [5.868, 9.519, 19.359], [4.374, 8.365, 17.195]]}, "structure_after_r2SCAN": {"cell_angstrom": [10.5, 10.5, 30.0], "elements": "O O O Si O Si Si Si O O O O O O Si O Si Si O O O O O O Si O Si O O Si Si Si O Si O O O Si Si O O O O O O O O Si O O O Si O Si O O O O O O Si O Si O Si O Si O Si O Si O O O O O O O Hf O O O O O O Hf Hf Hf O Hf O Hf O O Hf O O O O O O O O O O Hf O O Hf O O O O Hf O Hf Hf O O O O Hf O Hf O O Hf O O O Hf Hf O O Hf Hf Hf Hf O Hf Hf O O Hf P O O O O P Y O O O O P Y O P P O P O O O O O O O O", "tags": "10100011111111100111100011000101010111110011101110101110000000100111000011211211212212221111122212121121122211221111222221211221111121222221222111111111111111111111111111", "positions_angstrom": [[5.356, 7.795, 11.377], [4.009, 0.845, 5.723], [1.208, 1.817, 12.098], [4.506, 9.771, 5.838], [3.148, 3.468, 6.19], [2.521, 4.906, 6.787], [3.374, 4.87, 9.738], [9.045, 2.974, 9.228], [3.364, 6.391, 18.53], [9.912, 5.918, 10.619], [9.068, 2.203, 12.342], [9.948, 9.186, 13.081], [2.101, 5.376, 10.572], [8.792, 6.82, 12.832], [5.254, 1.39, 12.061], [4.399, 2.02, 8.083], [7.486, 9.611, 6.029], [3.958, 1.922, 9.627], [3.698, 1.41, 12.562], [2.886, 0.804, 10.15], [7.671, 8.919, 11.814], [7.993, 0.663, 5.888], [10.472, 0.589, 6.272], [8.596, 8.468, 5.615], [6.159, 9.209, 11.358], [7.313, 6.297, 10.486], [9.773, 7.464, 6.171], [3.448, 8.718, 5.127], [9.188, 4.302, 8.3], [2.399, 0.833, 11.721], [3.411, 1.947, 6.786], [8.522, 5.914, 11.471], [0.634, 7.739, 5.281], [10.519, 2.844, 11.842], [2.069, 1.305, 7.444], [1.816, 9.847, 11.996], [1.101, 7.335, 12.075], [8.499, 8.454, 13.12], [0.966, 6.478, 10.705], [7.737, 3.007, 10.206], [2.666, 6.396, 6.079], [0.243, 10.16, 8.668], [10.1, 8.821, 10.571], [3.276, 3.308, 10.032], [0.257, 4.215, 12.637], [9.349, 5.873, 6.098], [6.012, 9.736, 9.818], [0.534, 8.864, 11.945], [1.354, 7.505, 9.468], [8.902, 1.745, 8.166], [5.294, 1.725, 10.483], [9.834, 4.478, 6.812], [4.772, 5.451, 10.303], [7.742, 2.993, 11.846], [10.342, 2.934, 10.204], [1.863, 9.152, 6.967], [10.144, 7.732, 7.748], [6.03, 9.548, 5.256], [9.42, 3.087, 6.006], [0.948, 4.583, 6.961], [9.185, 1.55, 6.566], [3.348, 5.159, 8.144], [5.762, 6.709, 10.235], [7.209, 9.273, 7.592], [2.166, 7.961, 5.852], [6.402, 2.437, 12.592], [0.179, 8.568, 9.059], [8.032, 4.559, 12.268], [1.078, 0.036, 7.328], [4.611, 9.432, 7.436], [5.838, 8.989, 8.39], [5.655, 7.423, 8.779], [1.012, 6.065, 19.54], [8.585, 5.793, 16.156], [2.488, 4.195, 24.709], [4.125, 2.3, 19.229], [9.271, 0.654, 20.89], [4.927, 0.686, 24.759], [10.55, 0.622, 19.242], [7.014, 4.565, 17.753], [2.524, 2.448, 22.753], [10.536, 7.47, 17.384], [2.487, 0.695, 24.706], [7.74, 7.689, 24.71], [1.381, 0.693, 21.037], [6.365, 4.189, 23.236], [1.117, 4.191, 23.234], [9.033, 5.938, 24.334], [1.437, 4.155, 21.117], [8.152, 2.373, 20.773], [3.938, 9.625, 18.998], [2.716, 6.031, 20.64], [5.89, 5.984, 19.561], [4.93, 4.188, 24.76], [6.365, 0.687, 23.237], [10.178, 0.691, 24.762], [1.237, 9.498, 19.132], [2.526, 9.439, 22.752], [9.203, 9.435, 18.923], [10.181, 4.19, 24.76], [10.423, 1.28, 17.108], [1.35, 7.862, 21.129], [10.496, 2.442, 22.944], [7.331, 0.141, 17.008], [9.06, 7.592, 20.735], [9.031, 9.438, 24.335], [10.501, 9.443, 22.946], [5.248, 2.438, 22.946], [7.929, 9.391, 20.594], [3.847, 4.382, 20.436], [7.775, 5.94, 22.751], [10.499, 5.94, 22.94], [3.889, 7.699, 20.634], [5.394, 4.003, 19.052], [6.664, 7.719, 21.157], [10.746, 4.278, 19.243], [9.03, 2.44, 24.337], [5.25, 9.437, 22.944], [7.776, 9.434, 22.753], [7.74, 4.192, 24.707], [2.489, 7.688, 24.703], [5.156, 0.581, 19.548], [2.526, 5.936, 22.748], [10.551, 7.829, 19.405], [7.102, 7.162, 17.585], [5.25, 5.937, 22.944], [1.114, 0.693, 23.236], [6.659, 0.789, 21.004], [3.9, 0.64, 21.085], [6.671, 3.925, 20.866], [2.688, 9.47, 20.637], [2.671, 2.468, 20.641], [10.181, 7.688, 24.756], [9.222, 4.029, 20.544], [1.117, 7.689, 23.232], [6.368, 7.687, 23.237], [3.781, 5.937, 24.332], [3.78, 2.439, 24.335], [4.93, 7.687, 24.76], [7.656, 5.997, 20.606], [3.781, 9.436, 24.334], [7.773, 2.438, 22.754], [7.737, 0.688, 24.707], [5.131, 7.817, 18.889], [0.698, 7.969, 16.068], [8.842, 5.902, 18.768], [9.841, 3.683, 17.585], [3.305, 6.157, 16.01], [8.492, 1.619, 18.789], [3.6, 7.751, 15.837], [9.975, 5.188, 14.317], [0.675, 6.852, 15.05], [4.265, 4.379, 17.42], [6.238, 2.056, 18.161], [10.259, 3.099, 15.213], [7.543, 1.505, 17.556], [8.365, 8.767, 16.518], [3.853, 8.123, 14.461], [3.124, 5.373, 17.37], [9.84, 2.57, 16.548], [1.12, 2.425, 19.263], [7.871, 5.801, 17.49], [2.2, 8.341, 16.426], [5.67, 10.365, 12.351], [10.409, 9.203, 15.735], [8.207, 2.33, 16.408], [7.797, 8.588, 14.53], [1.775, 4.732, 17.478], [6.435, 9.388, 19.237], [4.629, 8.079, 16.919]]}, "notes_on_the_results": {"note": "This is one small cell. Its step scatters from cell to cell by 0.6 to 1.2 V, depending on the layer, so only the mean of many is a prediction. A state's shares are as the DFT code divides it among the atoms, and another division would give other shares. In 26 of the 114 cells in the mean, cutting 3 bonds or fewer would part the two films. The other 88 have a mean shift of −0.44 ± 0.13 V."}, "run_times": ["melt and quench of 2 cells with the learned potential PET-MAD, 64 runs (170 atoms): 2,610 to 5,539 s each on 4 vCPUs (AMD EPYC, Intel Xeon).", "r²SCAN relaxation, 128 runs (170 atoms): 126 to 662 s each on 16 vCPUs (AMD EPYC, Intel Xeon).", "HSE06 single point, 3 runs (170 atoms): 481 to 887 s each on 16 vCPUs (AMD EPYC, Intel Xeon)."]}